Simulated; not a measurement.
{"title": "Selective deposition: the packing of a layer of SiMe₂(nBu)(NMe₂) [butyl(dimethylamino)dimethylsilane] on amorphous Al₂O₃ with 7.2 OH per nm²", "series": [{"series": "Selective deposition: a layer of SiMe₂(nBu)(NMe₂) [butyl(dimethylamino)dimethylsilane] on each surface", "what_changes": "the surface"}, {"series": "Selective deposition: a layer of each inhibitor on amorphous Al₂O₃ with 7.2 OH per nm²", "what_changes": "the inhibitor"}], "layer": "a layer of SiC₆H₁₅ from SiMe₂(nBu)(NMe₂), held by Si–O bonds, in place of some of the face's H", "equation": "SiMe₂(nBu)(NMe₂) + H* → SiC₆H₁₅* + C₂H₇N", "notation": "A star marks what is bound to the surface.", "method": {"slab": "The slab was cut from a glass that the learned potential PET-MAD-S 1.6 quenched from the melt, and that r²SCAN+rVV10 relaxed to zero stress. Its lower part is held, and carries three split water molecules. That potential placed the water, and annealed the slab, and r²SCAN+rVV10 then chose among several forms. For this record DFT relaxed all but the 52 held atoms of the slab's 111 (Al₃₆H₁₄O₆₁), in a periodic cell of 10.36 by 10.70 Å at 90° (1.11 nm²) that is 32.5 Å high.", "dft": "Plane-wave PAW DFT, with a cutoff of 540 eV (around which the plane waves fade out), the Γ point alone, Gaussian smearing of 0.01 eV and a dipole correction. Each gas is one molecule in a box, at the same cutoff. Structures were converged on r²SCAN+rVV10's own forces, nearly always to 0.04 eV/Å, and to 0.1 unless a doubt says otherwise, by our optimiser, in which a learned potential only chooses the next point. Each energy is then a single point with a search for lower electronic states, magnetic ones included. The values in HSE06-D3(BJ), optB88-vdW, rev-vdW-DF2 and ωB97M-V are such single points on r²SCAN+rVV10's structures, and not those methods' own minima or saddles.", "form": "Its form is the product of a first reaction on the clean face: exchange of its NMe₂ with the face's O–H.", "search": "Molecules were added one at a time, from 333 starts in all, which the potential PET-MAD (PET-MAD-S 1.6, learned from r²SCAN without spin), with D3(BJ) added, relaxed and ranked. In that search each took the lowest site that was left, and the earlier ones kept theirs, though DFT may have preferred other sites at each coverage. The best were also annealed from 450 K with a second learned potential. At each listed coverage DFT took a few steps from the best few of each search, and relaxed the lowest. A lower packing may exist.", "lower_forms": "In r²SCAN+rVV10, the search for a precursor's reactions on this layer found the cell with 3 molecules 0.05 eV lower and the layer with a hole 0.24 eV lower. DFT relaxed each such form, in which molecules or protons have moved. The energies below are the lowest forms', but the structures, their other properties and the run times are the first search's."}, "known_errors": ["This method's transition states missed our check against measurements: r²SCAN+rVV10 put 18 of 19, mostly of small molecules on silicon and metals, lower against the gas than experiments do, and was off by 0.38 eV on average (76% of their mean size, or 3.7 decades in a rate at 250 °C), and rev-vdW-DF2 by 0.30 eV (59%). A second check judged r²SCAN+rVV10's mean errors by pass marks that we fixed beforehand. Its measurements are mostly of small molecules, and its desorptions mostly of weakly bound ones, near 200 K. The 55 free-energy barriers to desorption from metals were 22% off, mostly too high, which passes, but is no better than guessing one value for all (rev-vdW-DF2 was 30% off, mostly too low, and misses). Without Au and Ag r²SCAN+rVV10's error is 32%, which would miss. The 31 on bare oxides and graphite were 18% off, which passes (rev-vdW-DF2 was 29% off, and misses). The 20 prefactors of desorption were 1.5 decades off, mostly too high, which only just passes, but is no better than guessing one value for all. The 16 free-energy barriers to a first reaction on metals were 26% off, mostly too low, which misses (rev-vdW-DF2 was 26% off, mostly too low, and misses). The 14 free-energy barriers to a layer's decomposition on metals were 51% off, mostly too high, which misses, and is no better than guessing one value for all (rev-vdW-DF2 was 50% off, and misses). The worst was four times too high, in a perfect layer that left its fragments no free site, and 3 more layers gave no value. The 10 chances that a precursor reacts at a collision were 4.2 decades off, too high in 8, which misses, and is no better than guessing one value for all (rev-vdW-DF2 was 4.0 decades off, too high in 8, and misses). About half of those references are our estimates from the dose that saturates a face, whereas the calculation is for its best site. The 12 chances that H₂ or CH₄ reacts at a collision with a metal were 1.6 decades off, too high in 12, which passes (rev-vdW-DF2 was 1.0 decades off, too high in 10, and passes). The 43 full layers' densities were 27% off, which misses. On metals the outcome was right for 42 of 43 molecules that react on heating, and 18 of 27 that leave whole, which misses. Another 5 of its slowest cases hadn't ended. No rate was checked for a precursor of Mo, Ru or Hf, on a native oxide, or for any precursor on a layer.", "Of 30 random early layers that were searched again, twice as hard and from another seed, 28 (nine on conductors) were compared in r²SCAN+rVV10, as the other two had since been given another form. The full layer's count changed in 10 (36%), by one molecule in seven and by two in three, so its density is rough. At the same coverage the mean energy of adding moved by 0.05 eV on average (4% of its mean size), either way. The first molecule's moved by over 0.1 eV in five, and by 0.69 eV (32%) at most.", "This is one patch of 1.1 nm² of one glass, whose sites differ from each other and from other patches'.", "Every molecule takes one form, that of the first on the clean face, and counts only if it lies about as close to the face as that. Later reactions, such as further bonds to the face or cross-links, are left out, as are the barriers to adding each molecule. The cell holds a whole number of molecules, so the density comes in steps of 0.90 per nm². A real layer has disorder and gaps that so small a cell can't show.", "Energies are electronic ones, extrapolated to no smearing, with no zero-point, thermal or entropy terms and no spin–orbit coupling. They hold for this slab and coverage, and the slab's size wasn't varied for this case.", "These are calculated steps on ideal slabs, and no forecast of whether or where a film grows, even where the methods agree. A rule that we built on such steps called 22 of 50 published cases of selective deposition rightly (44%), where always saying “no selectivity” gets 25.", "The Al₂O₃ slab isn't in its lowest form. The values here count from the slab as it was prepared, unless they say otherwise."], "coverages": {"about": "An energy of adding is the equation's, for each molecule that was added since the row before, and is negative where that is favourable. Heights are those of each molecule's top atom above the clean face's four highest heavy atoms. The hidden share and the widest opening (a circle's diameter) are of the molecules' van der Waals spheres, seen from straight above. The spacing is the mean distance to the nearest molecule's foot. Charges are Bader's, for each molecule's largest fragment. All but the energies are r²SCAN+rVV10's.", "in_order": [{"molecules": 0, "per_nm2": 0.0, "protons_on_the_face": {"O–H": 8}, "dipole_e_Å": -0.24, "levels_from_the_vacuum_eV": {"highest_filled": -6.72, "lowest_empty": -2.13}}, {"molecules": 1, "per_nm2": 0.9, "energy_of_adding_eV": {"r²SCAN+rVV10": -1.36, "rev-vdW-DF2": -1.24, "optB88-vdW": -1.49, "HSE06-D3(BJ)": -1.48, "ωB97M-V": -1.41}, "bonds_to_the_face": {"Si–O": {"for_each_molecule": 1.0, "mean_Å": 1.62}}, "heights_Å": [3.9], "spacing_Å": 10.4, "hidden_share": 0.42, "widest_opening_Å": 6.3, "charge_e": 0.83, "protons_on_the_face": {"O–H": 7}, "dipole_e_Å": -0.27, "levels_from_the_vacuum_eV": {"highest_filled": -6.28, "lowest_empty": -2.16}}, {"molecules": 2, "per_nm2": 1.8, "bonds_to_the_face": {"Si–O": {"for_each_molecule": 1.0, "mean_Å": 1.62}}, "heights_Å": [4.2, 4.4], "spacing_Å": 6.5, "hidden_share": 0.84, "widest_opening_Å": 2.5, "charge_e": 0.83, "protons_on_the_face": {"O–H": 6}, "dipole_e_Å": -0.24, "levels_from_the_vacuum_eV": {"highest_filled": -6.21, "lowest_empty": -2.12}}, {"molecules": 3, "per_nm2": 2.7, "is": "the full layer", "bonds_to_the_face": {"Si–O": {"for_each_molecule": 1.0, "mean_Å": 1.64}}, "heights_Å": [4.2, 5.5, 6.7], "spacing_Å": 4.9, "hidden_share": 0.95, "widest_opening_Å": 0.9, "charge_e": 0.83, "protons_on_the_face": {"O–H": 5}, "dipole_e_Å": -0.35, "levels_from_the_vacuum_eV": {"highest_filled": -6.27, "lowest_empty": -2.28}}, {"molecules": 4, "per_nm2": 3.6, "is": "one more than the full layer", "bonds_to_the_face": {"Si–O": {"for_each_molecule": 1.0, "mean_Å": 1.65}}, "heights_Å": [5.6, 6.3, 7.3, 7.5], "spacing_Å": 4.7, "hidden_share": 0.99, "widest_opening_Å": 0.3, "charge_e": 0.84, "protons_on_the_face": {"O–H": 4}, "dipole_e_Å": -0.32, "levels_from_the_vacuum_eV": {"highest_filled": -6.25, "lowest_empty": -2.23}}]}, "full_layer": {"criterion": "By our own criterion the layer is full once further molecules would each gain over 0.5 eV less than the first, on average. That is the least limit that we use.", "molecules": 3, "per_nm2": 2.7, "count_by_each_method_among_the_listed_coverages": {"r²SCAN+rVV10": 3, "rev-vdW-DF2": 3, "optB88-vdW": 3, "HSE06-D3(BJ)": 3, "ωB97M-V": 3}}, "values": [{"quantity": "the energy of adding the first molecule", "eV": {"r²SCAN+rVV10": -1.36, "rev-vdW-DF2": -1.24, "optB88-vdW": -1.49, "HSE06-D3(BJ)": -1.48, "ωB97M-V": -1.41}, "agreement": "The slab's 5 methods with dispersion agree on the sign, and span 0.25 eV, or 18% of r²SCAN+rVV10's value."}, {"quantity": "the mean energy of adding a molecule, up to the full layer", "eV": {"r²SCAN+rVV10": -1.22, "rev-vdW-DF2": -1.1, "optB88-vdW": -1.37, "HSE06-D3(BJ)": -1.33, "ωB97M-V": -1.3}, "agreement": "The slab's 5 methods with dispersion agree on the sign, and span 0.27 eV, or 22% of r²SCAN+rVV10's value."}], "structure": {"about": "The full layer as r²SCAN+rVV10 relaxed it, in Å, without the hydrogens on carbon. The vacuum lies along +z.", "cell_in_the_plane": [[10.36, 0.0], [-0.07, 10.7]], "molecules": ["Si 10.23 3.58 18.57; C 10.50 2.64 20.17; C 8.66 4.57 18.78; C 15.48 3.47 17.81; C 14.31 4.43 17.97; C 12.99 3.69 18.17; C 11.77 4.61 18.27", "Si 9.10 9.68 18.38; C 7.96 10.82 19.34; C 10.83 10.35 18.25; C 10.22 7.17 22.97; C 9.86 6.93 21.51; C 9.57 8.22 20.76; C 9.20 8.03 19.28", "Si 3.89 8.71 18.05; C 4.19 10.56 18.22; C 5.55 7.87 17.89; C 5.22 7.11 21.49; C 4.72 8.55 21.36; C 3.27 8.66 20.91; C 2.96 8.04 19.54"], "atoms_of_the_face_that_they_are_bonded_to": "O 8.48 9.49 16.86; O 10.03 2.58 17.30; O 3.00 8.47 16.71"}, "run_times": ["search for a layer's packing with the learned potential PET-MAD and D3(BJ), 5 runs (133 to 221 atoms): 346 to 725 s each on 32 vCPUs (Intel Xeon).", "r²SCAN+rVV10 relaxation, with the learned potential PET-MAD choosing the steps, 3 runs (111 to 153 atoms): 16 to 67 s each on 16 vCPUs (AMD EPYC, Intel Xeon).", "r²SCAN+rVV10 single point, with a search for lower electronic states, 7 runs (111 to 195 atoms): 36 to 175 s each on 16 vCPUs (AMD EPYC, Intel Xeon).", "anneals by molecular dynamics, and relaxations with a learned potential, and not DFT, 4 runs (132 to 195 atoms): 110 to 162 s each on one shared H100.", "r²SCAN+rVV10 start of a relaxation, with the learned potential PET-MAD choosing the steps, 20 runs (132 to 195 atoms): 40 to 1,196 s each on 16 vCPUs (AMD EPYC, Intel Xeon).", "r²SCAN+rVV10 relaxation of a molecule in the DFT code, with the learned potential PET-MAD choosing the steps (31 atoms): 53 s on 16 vCPUs (Intel Xeon).", "r²SCAN+rVV10 single point of a molecule in the DFT code, with a search for lower electronic states (31 atoms): 72 s on 16 vCPUs (Intel Xeon).", "r²SCAN+rVV10 relaxation of a molecule in the DFT code, with the learned potential PET-MAD choosing the steps (10 atoms): 93 s on 8 vCPUs (Intel Xeon).", "r²SCAN+rVV10 single point of a molecule in the DFT code, with a search for lower electronic states (10 atoms): 95 s on 8 vCPUs (Intel Xeon).", "search for a layer's weakest molecule with the learned potential PET-MAD and D3(BJ) (177 atoms): 104 s on 16 vCPUs (AMD EPYC).", "rev-vdW-DF2 single point, with a search for lower electronic states, 6 runs (111 to 195 atoms): 28 to 84 s each on 16 vCPUs (AMD EPYC, Intel Xeon).", "optB88-vdW single point, with a search for lower electronic states, 6 runs (111 to 195 atoms): 30 to 116 s each on 16 vCPUs (AMD EPYC, Intel Xeon).", "HSE06-D3(BJ) single point, with a search for lower electronic states (111 atoms): 18 s on one H200.", "ωB97M-V single point, with a search for lower electronic states (111 atoms): 29 s on one H200.", "HSE06-D3(BJ) single point, with a search for lower electronic states, 5 runs (132 to 195 atoms): 173 to 293 s each on 16 vCPUs (AMD EPYC, Intel Xeon).", "ωB97M-V single point, with a search for lower electronic states, 5 runs (132 to 195 atoms): 421 to 1,587 s each on 16 vCPUs (AMD EPYC, Intel Xeon).", "rev-vdW-DF2 single point of a molecule in the DFT code, with a search for lower electronic states (31 atoms): 68 s on 16 vCPUs (Intel Xeon).", "optB88-vdW single point of a molecule in the DFT code, with a search for lower electronic states (31 atoms): 26 s on 16 vCPUs (AMD EPYC).", "HSE06-D3(BJ) single point of a molecule in the DFT code, with a search for lower electronic states (31 atoms): 46 s on 16 vCPUs (AMD EPYC).", "ωB97M-V single point of a molecule in the DFT code, with a search for lower electronic states (31 atoms): 77 s on 16 vCPUs (AMD EPYC).", "rev-vdW-DF2 single point of a molecule in the DFT code, with a search for lower electronic states (10 atoms): 57 s on 8 vCPUs (Intel Xeon).", "optB88-vdW single point of a molecule in the DFT code, with a search for lower electronic states (10 atoms): 64 s on 8 vCPUs (Intel Xeon).", "HSE06-D3(BJ) single point of a molecule in the DFT code, with a search for lower electronic states (10 atoms): 78 s on 8 vCPUs (Intel Xeon).", "ωB97M-V single point of a molecule in the DFT code, with a search for lower electronic states (10 atoms): 225 s on 8 vCPUs (Intel Xeon)."]}